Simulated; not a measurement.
{"formula": "NaBaPtH3", "space_group": "P6_3/mmc", "property": "band gap", "method": {"name": "HSE06, without phonons or spin–orbit coupling, but for the values that name the coupling", "program": "dft", "known_error": "In our tests on nine compounds of Pd, Pt or Ir without moments, none an oxide, fluoride or chloride, HSE06 missed the measured gap by 0.3 eV on average, either way."}, "notes": ["HSE06's band edges were sought on its k-mesh, at points where the ground state's bands lie at or near their edges, and where its own levels pointed to a narrower gap. So a place that symmetry doesn't fix is usually taken from those bands, and is only rough.", "The change that spin–orbit coupling makes to the gap is from HSE06 made self-consistent with it.", "Coordinates of k are in the reciprocal axes of the conventional cell."], "values": {"band_gap_eV": 1.82, "gap_type": "indirect", "valence_top_at": "M", "conduction_bottom_at": "near k = (0, 0, 0.36)", "least_direct_gap_eV": 2.48, "least_direct_gap_at": "near k = (0.49, 0, 0.41)", "band_gap_with_spin_orbit_eV": 1.82, "least_direct_gap_with_spin_orbit_eV": 2.36}, "structure": {"cell": {"a": 6.065, "c": 6.173}, "sites": [["Na", "2a", 0, 0, 0], ["Ba", "2c", "1/3", "2/3", 0.25], ["Pt", "2d", "1/3", "2/3", 0.75], ["H", "6h", 0.8282, 0.6564, 0.25]], "relaxed_in": "r²SCAN", "starting_structure": "a calculated one from the Alexandria database"}, "ground_state": {"method": "r²SCAN", "program": "dft", "energy_above_hull_meV_per_atom": 30, "band_gap_eV": 1.38, "band_gap_with_spin_orbit_eV": 1.38, "magnetic_order": "none"}, "run_times": {"this_property": ["HSE06 single point with band energies, 2 runs (12 atoms): 16 s (3×3×3 k-mesh, bands at 3 k-points) and 50 s (5×5×5 k-mesh, bands at 8 k-points) on 16 vCPUs (Intel Xeon).", "HSE06+SOC single point with band energies (12 atoms, 3×3×3 k-mesh, bands at 3 k-points): 2.1 min on 16 vCPUs (Intel Xeon).", "Together these used 52 vCPU-minutes."]}}